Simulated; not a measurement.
{"formula": "Sr3Mg2Zn", "space_group": "P4/mmm", "property": "electric field gradients and quadrupole couplings", "method": {"name": "r²SCAN", "program": "dft", "known_error": "In our tests on 74 crystals, 83 quadrupole couplings of various elements lay typically 10% from the measured ones, and within 25% four times in five, though small ones can be far off."}, "notes": ["The gradients are for atoms at rest. Vzz is the tensor's principal value of largest size. A coupling is the size of eQVzz/h, for the isotope's tabulated quadrupole moment Q (Stone, IAEA, INDC(NDS)-0833, 2021). A site's number counts its element's sites in the structure's order."], "caution": "Some of these results are doubtful; see the notes after them.", "values": {"sites": {"Sr1": {"Vzz_1e21_V_per_m2": -1.5, "asymmetry": 0.0, "isotope": "87Sr", "quadrupole_coupling_size_MHz": 11.0, "highest_NQR_line_MHz": 1.84}, "Sr2": {"Vzz_1e21_V_per_m2": -0.02}, "Mg": {"Vzz_1e21_V_per_m2": -0.08, "asymmetry": 0.0, "isotope": "25Mg", "quadrupole_coupling_size_MHz": 0.376, "highest_NQR_line_MHz": 0.113}, "Zn": {"Vzz_1e21_V_per_m2": -0.07, "asymmetry": 0.0, "Vzz_axis": "along c", "isotope": "67Zn", "quadrupole_coupling_size_MHz": 0.205, "highest_NQR_line_MHz": 0.062}}}, "structure": {"cell": {"a": 4.002, "c": 12.805}, "sites": [["Sr", "1a", 0, 0, 0], ["Sr", "2g", 0, 0, 0.3531], ["Mg", "2h", 0.5, 0.5, 0.1741], ["Zn", "1d", 0.5, 0.5, 0.5]], "relaxed_in": "r²SCAN", "starting_structure": "a calculated one from the Alexandria database"}, "ground_state": {"method": "r²SCAN", "program": "dft", "energy_above_hull_meV_per_atom": 42, "magnetic_order": "none"}, "notes_on_the_results": {"notes": ["At Zn, a coarser mesh of k-points changes the gradient by 12%.", "At Sr1, Sr2 and Mg, a coarser mesh of k-points may change the gradient by up to a quarter, or by 0.04 × 10²¹ V/m² where it is small.", "At Sr2 the asymmetry comes out as 0.00, and 87Sr's coupling and highest NQR line as 0.175 and 0.029 MHz. Only Vzz is given as a value, and it shows only that the gradient is near zero, since in a metal so small a one may be mostly the k-mesh's noise."]}, "run_times": {"this_property": ["r²SCAN single point with electric field gradients (6 atoms, 1,936 k-points): 7 s on 16 vCPUs (AMD EPYC).", "r²SCAN single point with electric field gradients (6 atoms, 968 k-points): 13 s on 4 vCPUs (AMD EPYC).", "Together these used 2.7 vCPU-minutes."]}}